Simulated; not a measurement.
{"formula": "NiSc7I12", "space_group": "R-3", "property": "magnetic ground state among collinear orders", "method": {"name": "r²SCAN+rVV10", "program": "dft", "known_error": "On insulators without a U in our tests, it told rightly whether a magnet has a net moment or is an antiferromagnet in 124 of 135, missed measured ordered moments by 0.4 μB on average, and gave an order to 9 of 22 that really have none. Its competing phases and elements may have used any of our builds. Put on one zero, their energies agreed within 0.13 meV per atom in nine of ten, but about one magnetic run in fifty ended in another state."}, "notes": ["The moments are spins alone, and a site's is that within a sphere whose radius is about 0.4 of its atom's shortest bond.", "A label such as Sc1 counts that element's sites, in the structure's order.", "The values with spin–orbit coupling rest on a further run, with no atom moved and the spins started along c. All the others leave it out.", "Without a U, the gap in r²SCAN+rVV10 of a compound with moments on an open d shell can be several times too narrow."], "caution": "Some of these results are doubtful; see the notes after them.", "values": {"magnetic_order": "antiferromagnetic", "kind_of_order_is_decided_in_this_method": false, "net_moment_μB_per_formula_unit": 0.0, "site_moments_μB": {"Sc1": [0.51, -0.51]}, "with_spin_orbit": {"sizes_of_spin_moments_μB": {"Sc": {"from": 0.02, "to": 0.51}}}, "without_it_on_the_same_k_points": {"sizes_of_spin_moments_μB": {"Sc": {"from": 0.02, "to": 0.51}}}, "list_of_orders": [{"order": "the ground state's order (spins opposed in 1/3 of the Sc1–Sc1 pairs at 9.20 Å)", "energy_meV_per_magnetic_atom": -0.1}, {"order": "spins opposed in 2/3 of the Sc1–Sc1 pairs at 9.20 Å", "energy_meV_per_magnetic_atom": -0.1}, {"order": "parallel spins", "energy_meV_per_magnetic_atom": 0}, {"order": "spins opposed in all of the Sc1–Sc1 pairs at 9.20 Å", "energy_meV_per_magnetic_atom": 0.2}]}, "structure": {"cell": {"a": 14.834, "c": 10.084}, "sites": [["Ni", "3a", 0, 0, 0], ["Sc", "3b", 0, 0, 0.5], ["Sc", "18f", 0.0432, 0.1525, 0.8606], ["I", "18f", 0.0225, 0.5865, 0.6621], ["I", "18f", 0.0527, 0.1822, 0.3344]], "relaxed_in": "r²SCAN+rVV10", "starting_structure": "a calculated one from the Materials Cloud three-dimensional crystals database, as copied in the data set Massive Atomic Diversity"}, "ground_state": {"method": "r²SCAN+rVV10", "program": "dft", "energy_above_hull_meV_per_atom": 0}, "notes_on_the_results": {"notes": ["By their coarse meshes of k-points, the list's energies can be several meV off.", "The magnetic order is undecided, since the lowest states are too close to rank with confidence. One of them has a net moment of 1.0 μB per formula unit, and the values are for another. Spins are opposed in 1/3 of the Sc1–Sc1 pairs at 9.20 Å and in all at 10.08 Å. The spins form alternating (101) layers, 7.9 Å apart. With its spins parallel, the net moment is 1.00 μB per formula unit, which counts the spin outside the spheres too. The spins lie 9.2 Å or more apart and hardly couple, so they would be paramagnetic at all but the lowest temperatures.", "This is the lowest state found from nine collinear starts. The list's distances and energies, per magnetic atom, are from rougher runs with fewer k-points, on the structure relaxed from parallel spins. With the full k-points, and relaxed only where that promised a gain, this state lies 0.3 meV per magnetic atom below parallel spins. Relaxing this order promised next to no gain, so its structure is the one to which the parallel start relaxed. The list leaves out the state without moments, which lies at +156. The atoms that count as magnetic here are 1/7 of the Sc.", "The ground state's band edges weren't searched for again with spin–orbit coupling, so its gap with that may be too wide."]}}